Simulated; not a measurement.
{"formula": "La2AsP", "space_group": "R-3m", "property": "relaxed structure and formation energy", "method": {"name": "r²SCAN+rVV10", "program": "dft"}, "notes": ["A learned potential took the relaxation's first steps, and DFT finished it. No distortion of lower symmetry was looked for, except any that an order of spins or orbitals brings, so the crystal may be unstable against one.", "The hull is built from a list of measured and predicted phases of these elements, in the same method. Most of those were relaxed by a learned potential and then loosely by DFT, which in a few left the potential's cell as it was.", "The formation energy is relative to double hcp La, grey As and black P (measured enthalpies usually start from red P or else from white P, which lies higher).", "Our list of phases has no other structure of this formula, so none was compared."], "caution": "Some of these results are doubtful; see the notes after them.", "structure": {"cell": {"a": 4.322, "c": 21.182}, "sites": [["La", "6c", 0, 0, 0.2483], ["As", "3a", 0, 0, 0], ["P", "3b", 0, 0, 0.5]], "relaxed_in": "r²SCAN+rVV10", "before_relaxation": {"source": "a calculated one from the Alexandria database", "space_group": "R-3m", "cell": {"a": 4.328, "c": 21.206}, "sites": [["La", "6c", 0, 0, 0.248], ["As", "3a", 0, 0, 0], ["P", "3b", 0, 0, 0.5]]}}, "values": {"formation_energy_eV_per_atom": -1.824, "energy_above_hull_meV_per_atom": 2, "cohesive_energy_eV_per_atom": 5.59, "band_gap_eV": 0.0, "states_at_fermi_level_per_eV_per_atom": 0.02, "unenhanced_sommerfeld_coefficient_mJ_per_K2_per_mol_of_atoms": 0.05, "density_g_per_cm3": 5.58, "volume_Å3_per_atom": 28.55, "magnetic_order": "none", "dimensions_of_bonding": 3, "is_polar": false, "nearest_neighbours_Å": {"La–P": 3.04, "La–As": 3.08}, "neighbours": {"La": "3 P at 3.04 Å and 3 As at 3.08 Å [LaP₃As₃ octahedron]", "As": "6 La at 3.08 Å", "P": "6 La at 3.04 Å"}, "lowest_mixture_of_other_formulas": [{"formula": "LaAs", "space_group": "Fm-3m", "share_of_atoms": 0.5, "formation_energy_eV_per_atom": -1.834, "structure_is_from": "the Materials Project"}, {"formula": "LaP", "space_group": "Fm-3m", "share_of_atoms": 0.5, "formation_energy_eV_per_atom": -1.819, "structure_is_from": "the Materials Project"}], "energy_above_that_mixture_meV_per_atom": 2}, "notes_on_the_results": {"notes": ["The states at the Fermi level are averaged over about 0.1 eV. The mesh of k-points doesn't resolve so few, so they and the Sommerfeld coefficient are only rough.", "Through its 3 As and 3 P, La shares edges with 12 La, and corners with 6 La (La–P/As–La 180°).", "The relaxed crystal is itself among the listed phases, one from Alexandria.", "No lower state came from starting with parallel spins.", "Any gap is under 0.05 eV, as the valence and conduction bands touch or nearly do. They are at most 0.02 eV apart.", "Its bands, in r²SCAN+rVV10, touch or overlap only slightly, and that functional can close a real gap."], "on_the_method": {"known_error": "On compounds with a large volume per atom in our tests, it missed measured formation enthalpies by 0.06 eV per atom and volumes by 1.7% on average. Its competing phases and elements may have used any of our builds. Put on one zero, their energies agreed within 0.13 meV per atom in nine of ten, but about one magnetic run in fifty ended in another state."}}, "run_times": {"relaxation_and_ground_state": ["The learned potential PET-MAD, first guess at the structure, which DFT may not use (4 atoms): 13 s on 4 vCPUs (AMD EPYC).", "r²SCAN+rVV10 single point, 4 runs (4 atoms): from 7 s (256 k-points, light settings) to 10 s (256 k-points, spin-polarised, light settings) on 4 vCPUs (AMD EPYC), summing to 34 s.", "r²SCAN+rVV10 relaxation (4 atoms, 392 k-points, 5 steps): 16 s on 4 vCPUs (AMD EPYC).", "r²SCAN+rVV10 relaxation (4 atoms, 2,048 k-points, 3 steps): 12 s on 16 vCPUs (AMD EPYC).", "r²SCAN+rVV10 single point with band energies, 2 runs (4 atoms, 500 k-points): 8 s (bands at 8 k-points) and 13 s (bands at 213 k-points) on 4 vCPUs (AMD EPYC).", "r²SCAN+rVV10 single point with band energies (4 atoms, 500 k-points, bands at 663 k-points): 10 s on 16 vCPUs (AMD EPYC).", "Together these used 11 vCPU-minutes."]}}